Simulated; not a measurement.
{"formula": "Si3N4", "crystal": "β-Si3N4", "space_group": "P6_3/m", "property": "how much a point defect lowers the lattice thermal conductivity", "of": {"defect": "Mn on Si's site", "site": "6h (0.1754, 0.406, 0.25)", "charge": -2, "unpaired_electrons": 5, "guest's_distance_from_that_site_in_r²SCAN_Å": 0.08, "masses_amu": {"Mn": 54.9, "Si": 28.1}, "1e20_per_cm3_as_percent_of_the_atoms": 0.1}, "series": ["Defects on Si's site in β-Si3N4, at a charge of −2, as scatterers of heat", "Mn on Si's site in β-Si3N4, at each charge, as a scatterer of heat", "Mn on Si's site in different crystals, at a charge of −2, as a scatterer of heat"], "method": {"programs": "VASP 6.6.1 for the forces, phono3py 4.13 for three-phonon scattering and the Boltzmann equation, FourPhonon 1.3 for four-phonon scattering, and our own scripts for the sum over the three lowest branches, isotope scattering (by Tamura's formula), relaxations, force constants and T-matrix", "steps": ["The defect's spin and starting structure were taken from a separate search of ours in VASP, among several structures. By that search's energies in r²SCAN, set against HSE06's band edges, this is its stable charge for Fermi levels from 3.29 to 5.77 eV above the valence-band top, in a gap of 5.77 eV.", "It was relaxed in r²SCAN in supercells of 84 and 210 sites, and from r²SCAN's structure in HSE06 and in PBEsol in 84, each at that method's own lattice constants, in a uniform background charge, with its spin held. Its distances and stretching constants are given for the large supercell in r²SCAN, and for the small one in the other two. ", "In each of those, force constants were calculated for the guest and its first neighbours, and for any far-moved or spin-bearing atoms and their neighbours, by moves of ±0.02 Å, with symmetry used for equivalent atoms. In r²SCAN's small supercell that was done for the nearest 17 atoms, out to about the second neighbours, and every method takes the outer ones' part from there. HSE06 and PBEsol take the change from the small supercell to the large one from r²SCAN. Further out, to about 9 Å, the change in the force constants comes from the defect's strain and the pure crystal's third-order constants.", "Each phonon's rate of scattering is the T-matrix's, which holds to all orders for one defect in an endless crystal (after Mingo and others, 2010). It's averaged over the defect's orientations, multiplied by the concentration, and added to the phonon's other rates. A rate that is given for a frequency is a weighted mean over the phonons within about 12% of it, each scaled to it as the fourth power (or within about 20% and as the square, for the pure crystal's). So near a sharp resonance it can be far from the rate at that very frequency. Mass and bonds interfere, so their separate parts don't add up to the whole. A resonance here is a frequency at which one scattering channel's phase shift rises through an odd multiple of π/2, where that channel scatters as strongly as it can. It may be sharp or very broad, and is counted only if the shift goes on by at least 0.1π before it falls back. The shifts are found with the crystal's spectrum smoothed over about 0.2% of its highest frequency, so a resonance that needs a sharper feature of that spectrum, such as a flat band's edge, isn't counted. In 200 tests on coarser grids of frequencies and wavevectors, 96% gave the same result within 3%. In the others the lowest resonance moved by up to 60%, or was found on only one grid.", "The pure crystal was relaxed in each method, at 0 K and with no thermal expansion. HSE06's was relaxed in r²SCAN with the hybrid's change in the forces and stress added, as found in a supercell of 84 atoms.", "Its harmonic force constants come from moving each atom by ±0.02 Å, in r²SCAN in a supercell of 210 atoms. HSE06's and PBEsol's are those, plus the method's own difference from r²SCAN in 84 atoms. Each supercell has one k-point, away from Γ, and a cutoff of 420 eV. The dipoles' long-range part has VASP's Born charges in PBEsol, and the electronic permittivity in r²SCAN from our DFT code. It's multiplied by 1.01 in HSE06 and 0.93 in PBEsol, as fitted to their distant force constants.", "Its third- and fourth-order constants were fitted to the forces in small, randomly shaken supercells, in r²SCAN and in PBEsol. HSE06 has no fit of its own. It takes r²SCAN's, with the third order multiplied by 1.01, the ratio of the two methods' cubic forces in one shaken supercell.", "The conductivity is the lattice's alone, with three-phonon, four-phonon and natural isotope scattering, and is a mean over directions unless one is named. Relaxation times were summed over a mesh of 1,701 wavevectors, except in the three lowest branches, which our own script summed over 6,000 distinct ones that crowd towards Γ. There the three- and four-phonon rates are interpolated, with the three-phonon ones near Γ calculated on meshes two and four times as fine. For longer waves than were calculated, both are taken to fall as the square of the frequency. What the full solution of the Boltzmann equation adds to the relaxation times' result was taken from a mesh of 275 wavevectors, and the tunnelling between branches was added."], "known_error": "This method missed our pass mark against measurements at 300 K. For 11 impurities that give few free carriers, r²SCAN's added thermal resistivity is typically off by a factor of 1.6, either way, where the mark was 1.5. The worst three are off by 2.5 to 3, and the conductivity itself typically by 22%. Of 21 pairs of their samples that differ clearly, 15 are in the right order. A twelfth impurity gave no result. It's much worse for dopants that give free carriers. For five in Si, 3C-SiC and GaN, the measured added resistivity is typically four times r²SCAN's, and can be far more, probably because the carriers' own scattering is left out. So these values aren't those of a crystal with that many free carriers. The change in the force constants is cut off beyond the nearest atoms, in every method alike. Against r²SCAN's own forces for a frozen sound wave, on ten dopants, that put the bonds' part of the scattering off by about 10% in the middle of the acoustic band, and by a typical factor of 1.5 (2.7 at worst) at the lowest frequencies tested, either way. Against published calculations of 12 defects, r²SCAN's added resistivity is within 40% for nine. For three shallow dopants it's about two to four times smaller than theirs, which we haven't explained."}, "results": {"r²SCAN": {"mean_conductivity_at_300_K_without_free_carriers_W_per_m_K": {"pure": 208, "1e17 per cm³": 207, "1e18 per cm³": 200, "1e19 per cm³": 156, "1e20 per cm³": 77.4, "1e21 per cm³": 32.8}, "defects_per_cm3_that_lower_it_by": {"a tenth": 2.8e+18, "half": 4.4e+19}, "with_1e20_defects_per_cm3": {"fall_at_300_K_percent": 63, "added_thermal_resistivity_at_300_K_m_K_per_kW": 8.1, "conductivity_at_300_K_with_part_of_the_scattering_W_per_m_K": {"the change of mass alone": 156, "the change of the bonds alone": 91.3}, "other_conductivities_W_per_m_K": {"across c, at 300 K": {"pure": 143, "with_defects": 61.0}, "along c, at 300 K": {"pure": 337, "with_defects": 110}, "at 200 K": {"pure": 395, "with_defects": 114}, "at 400 K": {"pure": 137, "with_defects": 60.9}, "at 600 K": {"pure": 80.8, "with_defects": 44.2}, "with boundaries that limit free paths to 20 nm, at 300 K": {"pure": 25.1, "with_defects": 16.1}, "with boundaries that limit free paths to 100 nm, at 300 K": {"pure": 66.8, "with_defects": 27.8}, "with boundaries that limit free paths to 1000 nm, at 300 K": {"pure": 143, "with_defects": 43.8}}, "below_which_half_of_the_heat_is_carried_by_relaxation_times_at_300_K": {"frequency_THz": {"pure": 5.0}, "free_path_nm": {"pure": 260}}, "mean_scattering_rates_of_phonons_at_300_K_per_ns": {"2 THz": {"by_the_defects": 1.9, "by_their_mass_alone": 0.13, "by_their_bonds_alone": 1.3, "in_the_pure_crystal": 5.8}, "3 THz": {"by_the_defects": 37, "by_their_mass_alone": 0.96, "by_their_bonds_alone": 18, "in_the_pure_crystal": 13}, "4 THz": {"by_the_defects": 180, "by_their_mass_alone": 2.7, "by_their_bonds_alone": 35, "in_the_pure_crystal": 17}, "6 THz": {"by_the_defects": 190, "by_their_mass_alone": 26, "by_their_bonds_alone": 250, "in_the_pure_crystal": 37}, "8 THz": {"by_the_defects": 190, "by_their_mass_alone": 44, "by_their_bonds_alone": 190, "in_the_pure_crystal": 52}, "12 THz": {"by_the_defects": 150, "by_their_mass_alone": 33, "by_their_bonds_alone": 140, "in_the_pure_crystal": 86}}}, "lowest_resonance": {"frequency_THz": 4.4}, "the_guest's_neighbours": [{"to": "2 N", "distance_Å": 1.97, "stretching_constant_eV_per_Å2": 10.8}, {"to": "2 N", "distance_Å": 1.98, "stretching_constant_eV_per_Å2": 9.9}], "Si's_neighbours_in_the_pure_crystal": [{"to": "4 N", "distance_Å": 1.73, "stretching_constant_eV_per_Å2": 15.8}], "principal_stiffnesses_against_moving_that_atom_alone_eV_per_Å2": {"Mn": [14.5, 16.4, 20.0], "Si in the pure crystal": [33.6, 36.5, 38.8]}}, "HSE06": {"mean_conductivity_at_300_K_without_free_carriers_W_per_m_K": {"pure": 207, "1e17 per cm³": 206, "1e18 per cm³": 199, "1e19 per cm³": 156, "1e20 per cm³": 77.6, "1e21 per cm³": 33.0}, "defects_per_cm3_that_lower_it_by": {"a tenth": 2.9e+18, "half": 4.5e+19}, "with_1e20_defects_per_cm3": {"fall_at_300_K_percent": 63, "added_thermal_resistivity_at_300_K_m_K_per_kW": 8.1, "conductivity_at_300_K_with_part_of_the_scattering_W_per_m_K": {"the change of mass alone": 155, "the change of the bonds alone": 91.6}, "other_conductivities_W_per_m_K": {"across c, at 300 K": {"pure": 143, "with_defects": 61.3}, "along c, at 300 K": {"pure": 336, "with_defects": 110}, "at 200 K": {"pure": 391, "with_defects": 114}, "at 400 K": {"pure": 137, "with_defects": 61.2}, "at 600 K": {"pure": 81.0, "with_defects": 44.5}, "with boundaries that limit free paths to 20 nm, at 300 K": {"pure": 25.3, "with_defects": 16.2}, "with boundaries that limit free paths to 100 nm, at 300 K": {"pure": 67.2, "with_defects": 28.0}, "with boundaries that limit free paths to 1000 nm, at 300 K": {"pure": 143, "with_defects": 44.2}}, "below_which_half_of_the_heat_is_carried_by_relaxation_times_at_300_K": {"frequency_THz": {"pure": 5.0}, "free_path_nm": {"pure": 260}}, "mean_scattering_rates_of_phonons_at_300_K_per_ns": {"2 THz": {"by_the_defects": 1.8, "by_their_mass_alone": 0.13, "by_their_bonds_alone": 1.2, "in_the_pure_crystal": 6.0}, "3 THz": {"by_the_defects": 35, "by_their_mass_alone": 0.96, "by_their_bonds_alone": 17, "in_the_pure_crystal": 13}, "4 THz": {"by_the_defects": 170, "by_their_mass_alone": 2.7, "by_their_bonds_alone": 33, "in_the_pure_crystal": 17}, "6 THz": {"by_the_defects": 200, "by_their_mass_alone": 26, "by_their_bonds_alone": 240, "in_the_pure_crystal": 37}, "8 THz": {"by_the_defects": 190, "by_their_mass_alone": 43, "by_their_bonds_alone": 190, "in_the_pure_crystal": 53}, "12 THz": {"by_the_defects": 150, "by_their_mass_alone": 33, "by_their_bonds_alone": 140, "in_the_pure_crystal": 86}}}, "lowest_resonance": {"frequency_THz": 4.4}, "the_guest's_neighbours": [{"to": "2 N", "distance_Å": 1.97, "stretching_constant_eV_per_Å2": 10.8}, {"to": "2 N", "distance_Å": 1.98, "stretching_constant_eV_per_Å2": 9.9}], "Si's_neighbours_in_the_pure_crystal": [{"to": "4 N", "distance_Å": 1.73, "stretching_constant_eV_per_Å2": 16.1}], "principal_stiffnesses_against_moving_that_atom_alone_eV_per_Å2": {"Mn": [14.6, 16.6, 20.2], "Si in the pure crystal": [33.9, 37.0, 39.3]}}, "PBEsol": {"mean_conductivity_at_300_K_without_free_carriers_W_per_m_K": {"pure": 165, "1e17 per cm³": 164, "1e18 per cm³": 159, "1e19 per cm³": 127, "1e20 per cm³": 64.3, "1e21 per cm³": 27.0}, "defects_per_cm3_that_lower_it_by": {"a tenth": 3.2e+18, "half": 5.1e+19}, "with_1e20_defects_per_cm3": {"fall_at_300_K_percent": 61, "added_thermal_resistivity_at_300_K_m_K_per_kW": 9.5, "conductivity_at_300_K_with_part_of_the_scattering_W_per_m_K": {"the change of mass alone": 128, "the change of the bonds alone": 75.4}, "other_conductivities_W_per_m_K": {"across c, at 300 K": {"pure": 113, "with_defects": 50.4}, "along c, at 300 K": {"pure": 267, "with_defects": 92.3}, "at 200 K": {"pure": 306, "with_defects": 91.8}, "at 400 K": {"pure": 110, "with_defects": 51.2}, "at 600 K": {"pure": 65.5, "with_defects": 37.3}, "with boundaries that limit free paths to 20 nm, at 300 K": {"pure": 23.3, "with_defects": 15.1}, "with boundaries that limit free paths to 100 nm, at 300 K": {"pure": 59.0, "with_defects": 25.6}, "with boundaries that limit free paths to 1000 nm, at 300 K": {"pure": 118, "with_defects": 39.4}}, "below_which_half_of_the_heat_is_carried_by_relaxation_times_at_300_K": {"frequency_THz": {"pure": 4.9}, "free_path_nm": {"pure": 210}}, "mean_scattering_rates_of_phonons_at_300_K_per_ns": {"2 THz": {"by_the_defects": 2.7, "by_their_mass_alone": 0.16, "by_their_bonds_alone": 1.8, "in_the_pure_crystal": 7.8}, "3 THz": {"by_the_defects": 42, "by_their_mass_alone": 1.1, "by_their_bonds_alone": 19, "in_the_pure_crystal": 17}, "4 THz": {"by_the_defects": 230, "by_their_mass_alone": 3.0, "by_their_bonds_alone": 41, "in_the_pure_crystal": 21}, "6 THz": {"by_the_defects": 200, "by_their_mass_alone": 30, "by_their_bonds_alone": 240, "in_the_pure_crystal": 45}, "8 THz": {"by_the_defects": 190, "by_their_mass_alone": 37, "by_their_bonds_alone": 190, "in_the_pure_crystal": 66}, "12 THz": {"by_the_defects": 140, "by_their_mass_alone": 32, "by_their_bonds_alone": 130, "in_the_pure_crystal": 110}}}, "lowest_resonance": {"frequency_THz": 4.2}, "the_guest's_neighbours": [{"to": "2 N", "distance_Å": 1.95, "stretching_constant_eV_per_Å2": 10.6}, {"to": "2 N", "distance_Å": 1.96, "stretching_constant_eV_per_Å2": 9.5}], "Si's_neighbours_in_the_pure_crystal": [{"to": "4 N", "distance_Å": 1.74, "stretching_constant_eV_per_Å2": 15.6}], "principal_stiffnesses_against_moving_that_atom_alone_eV_per_Å2": {"Mn": [13.6, 15.7, 18.9], "Si in the pure crystal": [31.8, 35.1, 37.2]}}}, "agreement": "At 300 K, 1e20 of these defects per cm³ lower the mean conductivity by 63% in r²SCAN, 63% in HSE06 and 61% in PBEsol. So the methods agree closely on the added resistivity, whose largest value is 1.17 times the smallest. Beside that of the Si that it replaces, the guest's mean stiffness is 53% lower in r²SCAN, 53% lower in HSE06 and 54% lower in PBEsol. In every method the change of the bonds alone scatters more than that of mass. The lowest resonance is at 4.4 THz in r²SCAN, 4.4 THz in HSE06 and 4.2 THz in PBEsol.", "structure": {"host": {"cell_in_Å": {"r²SCAN": {"a": 7.605, "c": 2.906}, "HSE06": {"a": 7.598, "c": 2.902}, "PBEsol": {"a": 7.626, "c": 2.911}}, "sites_in_r²SCAN": [["Si", "6h", 0.1754, 0.406, 0.25], ["N", "2c", 0.3333, 0.6667, 0.25], ["N", "6h", 0.3303, 0.299, 0.25]], "starting_structure": "a measured one from the Crystallography Open Database"}, "the_guest's_place_in_r²SCAN_as_fractions_of_the_cell": [0.164, 0.405, 0.25], "nearby_atoms_in_r²SCAN_in_Å_from_the_guest_with_x_along_a_and_y_in_the_plane_of_a_and_b": [["Mn", 0.0, 0.0, 0.0], ["N", -0.87, -0.53, 1.68], ["N", -0.87, -0.53, -1.68], ["N", 0.32, 1.95, 0.0], ["N", 1.83, -0.76, 0.0], ["Si", 0.07, -0.02, -2.93], ["Si", 0.07, -0.02, 2.93], ["Si", -1.09, 2.8, 0.0], ["Si", -2.17, -1.52, 1.49], ["Si", -2.17, -1.52, -1.49], ["N", -2.5, 1.76, 0.0], ["Si", 1.89, 2.45, 0.0], ["Si", 2.53, -1.15, 1.44], ["Si", 2.53, -1.15, -1.44], ["N", -2.15, -2.45, 0.0]]}, "notes": {"on all the methods": ["These values are for this defect alone, spread at random, with no clusters or precipitates. The higher concentrations may be far more than the crystal can dissolve.", "A charged defect comes with free carriers or with other defects that balance its charge, and their own scattering is left out, as is any heat that carriers conduct. For a shallow dopant, the free carriers can scatter more than the dopant does.", "The charge's pull on the ions is included only within the supercell. In 16 tests in r²SCAN, carrying it on to 11 Å by Coulomb's law typically raised the added resistivity by about 10% (from −4 to +21%), so it's probably a little low here, unless other charges screen that pull. The rates at the lowest frequencies typically rose by half, and at most nearly threefold, while some others fell. In 56 more tests it moved the lowest resonance by over 10% in about a tenth, and at most by a factor of two.", "Scattering by the defect's spin, or by its hopping between equivalent distortions, is left out.", "In r²SCAN the defect has less symmetry in the small supercell than in the large one. So where HSE06 and PBEsol split neighbours or stiffnesses that are alike in r²SCAN, that's probably their small supercell's doing.", "Spin–orbit coupling is left out.", "In r²SCAN, the added resistivity at 1e20 per cm³ changes by 1.3% without the finest mesh of wavevectors, by relaxation times, and by 3.3% if the second neighbours' own force constants come from the strain alone.", "Our conductivity of pure β-Si3N4 is about twice the measured one in r²SCAN and HSE06, and 1.5 times in PBEsol. Li and others (1999) found 69 W/(m K) across c and 180 along it, in single grains of a ceramic, and Tatsumi, Togo and Tanaka (arXiv:1612.08480), who quote that, calculated nearly the same. We haven't explained the gap, though fresh force constants in PBEsol gave our own value again within 5%. So our conductivities, and the shares by which defects lower them, may be much too high.", "The pure crystal's own force constants and scattering rates were calculated once beforehand, in 600 core-hours, which the runs below leave out.", "VASP prints its BRMIX warning once in a charged cell's first, rough run, since that starts from neutral atoms' density. That one is harmless."]}, "run_times": ["r²SCAN relaxation in VASP (84 atoms): 1,208 s on 16 vCPUs (AMD EPYC).", "r²SCAN force constants in VASP, 6 runs (84 atoms): 1,004 to 1,737 s each on 16 vCPUs (AMD EPYC, Intel Xeon).", "the change in the force constants, and the supercell's stability, 4 runs: 1 to 3 s each on 4 vCPUs (AMD EPYC, Intel Xeon).", "r²SCAN relaxation in VASP, 2 runs (210 atoms): 790 to 3,596 s each on 32 vCPUs (AMD EPYC).", "r²SCAN force constants in VASP, 4 runs (210 atoms): 1,941 to 3,936 s each on 32 vCPUs (AMD EPYC, Intel Xeon).", "the T-matrix, and the Boltzmann equation in phono3py, 3 runs: 157 to 187 s each on 16 vCPUs (Intel Xeon).", "the scattering's phase shifts, for any resonances, 3 runs: 62 to 74 s each on 16 vCPUs (AMD EPYC, Intel Xeon).", "HSE06 relaxation in VASP (84 atoms): 728 s on 32 vCPUs (AMD EPYC).", "HSE06 single point, with the orbitals' phases, in VASP (84 atoms): 248 s on 32 vCPUs (Intel Xeon).", "HSE06 force constants in VASP, 3 runs (84 atoms): 1,473 to 2,424 s each on 32 vCPUs (AMD EPYC, Intel Xeon).", "PBEsol relaxation in VASP (84 atoms): 272 s on 16 vCPUs (AMD EPYC).", "PBEsol force constants in VASP (84 atoms): 1,917 s on 16 vCPUs (AMD EPYC)."]}